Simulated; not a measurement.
{"formula": "WMoNi2", "space_group": "Pm", "property": "Bader charges", "method": {"name": "r²SCAN, with Bader's analysis of the density", "program": "our DFT code", "known_error": "In our tests on over 100 crystals, our DFT code's and VASP's mean charges of an element differed by 0.01 e in the median, and by about 0.3 e at most, in perchlorates, where our DFT code's match a calculation with all the electrons."}, "notes": ["A Bader charge is not an oxidation state: in a salt it's usually smaller, and in an alloy it also counts how the atoms share the space.", "Our own script averages the atoms' charges, and gives any maximum of the density on a bond between two like atoms of a non-metal or metalloid to those atoms.", "Electrons between the atoms, as in an electride, count as an atom's unless the density has a maximum there.", "The values leave out spin–orbit coupling."], "structure": {"cell": {"a": 2.596, "b": 4.207, "c": 4.774, "beta": 95.8}, "sites": [["W", "1a", 0, 0, 0], ["Mo", "1b", 0.1853, 0.5, 0.6691], ["Ni", "1a", 0.5992, 0, 0.4756], ["Ni", "1b", 0.5917, 0.5, 0.1939]], "relaxed_in": "r²SCAN", "starting_structure": "a calculated one from the Alexandria database"}, "values": {"mean_charges_e": {"W": 0.38, "Mo": 0.44, "Ni": -0.41}, "mean_basin_volumes_Å3": {"W": 14.8, "Mo": 13.8, "Ni": 11.6}}, "ground_state": {"method": "r²SCAN", "program": "our DFT code", "energy_above_hull_meV_per_atom": 79, "magnetic_order": "none"}, "run_times": {"this_property": ["Our DFT code, r²SCAN single point with Bader charges (4 atoms, 4,180 k-points): 33 s on 16 vCPUs (AMD EPYC)."]}}